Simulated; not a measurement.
{"formula": "RaCuScSe3", "space_group": "Cmcm", "property": "electric field gradients and quadrupole couplings", "method": {"name": "r²SCAN+rVV10", "program": "dft", "known_error": "In our tests on 74 crystals, 83 quadrupole couplings of various elements lay typically 10% from the measured ones, and within 25% four times in five, though small ones can be far off."}, "notes": ["The gradients are for atoms at rest. Vzz is the tensor's principal value of largest size. A coupling is the size of eQVzz/h, for the isotope's tabulated quadrupole moment Q (Stone, IAEA, INDC(NDS)-0833, 2021). A site's number counts its element's sites in the structure's order.", "We haven't compared a gradient at Ra with measurement, so the known error doesn't cover it.", "The values leave out spin–orbit coupling.", "The remaining notes are on the crystal's structure and ground state.", "Nearly all the compounds of Ra from which the hull is built are copies of like elements' compounds, so a missing competing phase is likelier than usual.", "r²SCAN+rVV10 puts Cu's and Ag's filled d levels too high, so such a compound's gap is typically 0.6 to 1.1 eV too narrow, and can close."], "caution": "Some of these results are doubtful; see the notes after them.", "structure": {"cell": {"a": 4.071, "b": 14.146, "c": 10.25}, "sites": [["Ra", "4c", 0, 0.2539, 0.25], ["Cu", "4c", 0, 0.5349, 0.25], ["Sc", "4a", 0, 0, 0], ["Se", "4c", 0, 0.9389, 0.25], ["Se", "8f", 0, 0.373, 0.5508]], "relaxed_in": "r²SCAN+rVV10", "starting_structure": "a guess, made by putting other elements into another crystal's structure, with its cell estimated from like compounds, by learned potentials and a fit to DFT's volumes"}, "values": {"sites": {"Ra": {"Vzz_1e21_V_per_m2": 12.1, "asymmetry": 0.43}, "Cu": {"Vzz_1e21_V_per_m2": -0.48, "asymmetry": 0.06, "Vzz_axis": "along c", "isotope": "63Cu", "quadrupole_coupling_size_MHz": 2.57, "highest_NQR_line_MHz": 1.28}, "Sc": {"Vzz_1e21_V_per_m2": 0.83, "asymmetry": 0.64, "isotope": "45Sc", "quadrupole_coupling_size_MHz": 4.41, "highest_NQR_line_MHz": 0.904}, "Se1": {"Vzz_1e21_V_per_m2": 4.6, "asymmetry": 0.85}, "Se2": {"Vzz_1e21_V_per_m2": 5.89, "asymmetry": 0.52}}}, "ground_state": {"method": "r²SCAN+rVV10", "program": "dft", "energy_above_hull_meV_per_atom": 0, "magnetic_order": "none"}, "notes_on_the_results": {"notes": ["By Löwdin's projections, Cu's d orbitals hold 9.79 electrons, and dxy + dx²−y² − (dxz + dyz)/2 − dz² is +0.02, with z along the axis of Vzz. These counts move charge from anions to cations, so they compare only between sites with like neighbours, and to about 0.03 electron. A positive imbalance makes Vzz more positive, but uneven p orbitals, which aren't counted, often outweigh it.", "Where the asymmetry is near 1, Vzz's sign and axis say little."]}, "run_times": {"this_property": ["r²SCAN+rVV10 single point with electric field gradients (12 atoms, 144 k-points): 73 s on 4 vCPUs (Intel Xeon).", "r²SCAN+rVV10 single point (12 atoms, 144 k-points): 72 s on 4 vCPUs (Intel Xeon).", "Together these used 9.7 vCPU-minutes."]}}